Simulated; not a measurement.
{"formula": "Rb2Mn2US6", "space_group": "C2/m", "property": "plasma frequency and Fermi velocity", "method": {"name": "r²SCAN+rVV10", "program": "The DFT code and BoltzTraP2 26.3.1", "known_error": "In our tests on 28 metals, its plasma frequencies missed the measured ones by 13% in the median and were mostly too high, most of all in the magnets Fe and FeSn, at 1.7 and 2.6 times the measured."}, "notes": ["In reality an actinide's 5f bands are much changed by spin–orbit coupling and by correlation, which are left out, so these figures are only a rough guide wherever those bands reach the Fermi level.", "These are the figures of the magnetic order that is given, and can change much with that order.", "The remaining notes are on the crystal's structure and ground state.", "A partly filled 5f shell has several states in r²SCAN, and a calculation can end in one that is up to 0.1 eV per atom above the lowest, with another gap and another ranking of the magnetic orders.", "The ground state's moments on uranium are the spins alone, without the orbital moments that spin–orbit coupling brings. The real moments on uranium, and their order, may be quite different, or they may vanish.", "r²SCAN puts the filled 5f levels of uranium too high and the empty ones too low, which can close a gap, and then makes its magnetic order unreliable.", "r²SCAN+rVV10 can give a metal moments that are too large, or that the real one lacks, and can choose the wrong order."], "caution": "Some of these results are doubtful; see the notes after them.", "values": {"plasma_frequency_eV": null, "rms_fermi_velocity_1e5_m_per_s": null, "resistivity_times_mean_free_path_1e-16_ohm_m2": null, "spin_polarisation_of_current_percent": null}, "structure": {"cell": {"a": 6.55, "b": 10.959, "c": 8.169, "beta": 106.47}, "sites": [["Rb", "4g", 0, 0.1654, 0], ["Mn", "4h", 0, 0.3316, 0.5], ["U", "2c", 0, 0, 0.5], ["S", "4i", 0.2904, 0, 0.3256], ["S", "8j", 0.2216, 0.1741, 0.6838]], "relaxed_in": "r²SCAN+rVV10", "starting_structure": "a calculated one from the Alexandria database"}, "ground_state": {"method": "r²SCAN+rVV10", "program": "dft", "energy_above_hull_meV_per_atom": 30, "magnetic_order": "ferromagnetic", "kind_of_order_is_decided_in_this_method": false}, "notes_on_the_results": {"notes": ["The sums over the Fermi surface are at 300 K, without spin–orbit coupling. The plasma frequency is Drude's, unscreened. All electrons are taken to have one mean free path λ, which isn't calculated. Correlations that make electrons heavier are left out. The figures below failed a check, so they are only a guide, and aren't given as values.", "The plasma frequency is 1.54 eV along b, 0.33 along a and 0.08 normal to the ab plane, with a root mean square of 0.91. The root-mean-square velocity is 2.35 × 10⁵ m/s.", "The resistivity times λ is 54.7 × 10⁻¹⁶ Ω m² along b, 785 along a and 14000 normal to the ab plane, with a harmonic mean of 153. A product of over 999 isn't given as a value, since it is only rough, and the k-mesh's noise can make it far too low.", "The mean plasma frequency is 0.91 eV for the majority spin and 0.00 eV for the minority spin, which add in squares. In these sums the two spins have 0.15 and 0.00 states per eV and atom. With one relaxation time, the current's spin polarisation is 100%, in favour of the majority spin.", "A plasma frequency under 0.2 eV may be mostly the k-mesh's noise.", "These figures fail our check of the slopes at some points, where the interpolated ones are about 6% too shallow.", "The remaining notes are on the crystal's structure and ground state.", "The magnetic order is undecided, since the lowest states are too close to rank with confidence.", "The ground state's bands, in r²SCAN+rVV10, touch or overlap only slightly, and that functional can close a real gap."]}, "run_times": {"this_property": ["r²SCAN+rVV10 single point with band energies, 36 runs (11 atoms, 384 k-points, spin-polarised): from 35 s (bands at 320 k-points) to 2.9 min (bands at 705 k-points) on 16 vCPUs (Intel Xeon), summing to 51 min.", "BoltzTraP2, band interpolation and Boltzmann transport, 4 runs (11 atoms, 3 bands): from 3 s (639 irreducible k-points) to 13 s (1,692 irreducible k-points) on 4 vCPUs (AMD EPYC), summing to 24 s.", "BoltzTraP2, band interpolation and Boltzmann transport, 2 runs (11 atoms, 3 bands): 48 s (4,575 irreducible k-points) and 9.1 min (12,690 irreducible k-points) on 32 vCPUs.", "Together these used 19 vCPU-hours."]}}